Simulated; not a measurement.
{"formula": "Sc3In3TiS8", "space_group": "R-3m", "property": "electric field gradients and quadrupole couplings", "method": {"name": "r²SCAN", "program": "dft", "known_error": "In our tests on 74 crystals, 83 quadrupole couplings of various elements lay typically 10% from the measured ones, and within 25% four times in five, though small ones can be far off."}, "notes": ["The gradients are for atoms at rest. Vzz is the tensor's principal value of largest size. A coupling is the size of eQVzz/h, for the isotope's tabulated quadrupole moment Q (Stone, IAEA, INDC(NDS)-0833, 2021). A site's number counts its element's sites in the structure's order.", "Spin–orbit coupling is left out, which can move the gradients at and beside In. In our tests it moved some heavy elements' by next to nothing, and Bi's in Bi₂Se₃ by over half."], "caution": "Some of these results are doubtful; see the notes after them.", "structure": {"cell": {"a": 7.357, "c": 22.138}, "sites": [["Sc", "9d", 0.5, 0, 0.5], ["In", "9e", 0.5, 0, 0], ["Ti", "3b", 0, 0, 0.5], ["S", "6c", 0, 0, 0.2313], ["S", "18h", 0.1592, 0.8408, 0.5638]], "relaxed_in": "r²SCAN", "starting_structure": "a calculated one from the Alexandria database"}, "values": {"sites": {"Sc": {"Vzz_1e21_V_per_m2": -0.8, "asymmetry": 0.6, "isotope": "45Sc", "quadrupole_coupling_size_MHz": 4.27, "highest_NQR_line_MHz": 0.881}, "In": {"Vzz_1e21_V_per_m2": -3.81, "asymmetry": 0.18, "Vzz_axis": "at 38° to its shortest bond (to S)", "isotope": "115In", "quadrupole_coupling_size_MHz": 71.2, "highest_NQR_line_MHz": 11.8}, "Ti": {"Vzz_1e21_V_per_m2": -0.8, "asymmetry": 0.0, "isotope": "49Ti", "quadrupole_coupling_size_MHz": 4.77, "highest_NQR_line_MHz": 1.02}, "S1": {"Vzz_1e21_V_per_m2": 1.97, "asymmetry": 0.0, "isotope": "33S", "quadrupole_coupling_size_MHz": 3.31, "highest_NQR_line_MHz": 1.66}, "S2": {"Vzz_1e21_V_per_m2": 1.56, "asymmetry": 0.49, "isotope": "33S", "quadrupole_coupling_size_MHz": 2.62, "highest_NQR_line_MHz": 1.36}}}, "ground_state": {"method": "r²SCAN", "program": "dft", "energy_above_hull_meV_per_atom": 56, "magnetic_order": "none"}, "notes_on_the_results": {"notes": ["By Löwdin's projections, In's p orbital along the axis of Vzz holds 0.37 electrons, and the two across it 0.32 each on average. These counts move charge from anions to cations, so they compare only between sites with like neighbours, and to about 0.03 electron. In our tests an imbalance of under 0.2 electron followed the gradient poorly.", "At Sc, Ti, S1 and S2, a coarser mesh of k-points may change the gradient by up to a quarter, or by 0.04 × 10²¹ V/m² where it is small.", "The remaining notes are on the crystal's structure and ground state.", "The ground state's bands, in r²SCAN, touch or overlap only slightly, and that functional can close a real gap."]}, "run_times": {"this_property": ["r²SCAN single point with electric field gradients, 2 runs (15 atoms): 8 s (320 k-points) and 11 s (675 k-points) on 16 vCPUs (AMD EPYC).", "r²SCAN single point (15 atoms, 320 k-points): 13 s on 16 vCPUs (AMD EPYC).", "Together these used 8.5 vCPU-minutes."]}}